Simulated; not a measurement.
{"formula": "Rb2SnF8", "space_group": "C2/m", "property": "Bader charges", "method": {"name": "r²SCAN, with Bader's analysis of the density", "program": "our DFT code", "known_error": "In our tests on over 100 crystals, our DFT code's and VASP's mean charges of an element differed by 0.01 e in the median, and by about 0.3 e at most, in perchlorates, where our DFT code's match a calculation with all the electrons."}, "notes": ["Sites are numbered by element in the order of the structure's list, and are given only where an element's atoms differ by 0.05 e or more.", "A Bader charge is not an oxidation state: in a salt it's usually smaller, and in an alloy it also counts how the atoms share the space.", "Our own script averages the atoms' charges, and gives any maximum of the density on a bond between two like atoms of a non-metal or metalloid to those atoms.", "The values leave out spin–orbit coupling.", "The remaining notes are on the crystal's structure and ground state.", "The gap of a halide in r²SCAN is typically 25 to 35% too narrow, by our tests."], "structure": {"cell": {"a": 11.011, "b": 6.134, "c": 6.883, "beta": 119.48}, "sites": [["Rb", "4i", 0.2537, 0, 0.7487], ["Sn", "2a", 0, 0, 0], ["F", "4i", 0.1746, 0, 0.2933], ["F", "4i", 0.4269, 0, 0.4561], ["F", "8j", 0.0778, 0.2259, 0.8898]], "relaxed_in": "r²SCAN", "starting_structure": "a calculated one from the Alexandria database"}, "values": {"mean_charges_e": {"Rb": 0.93, "Sn": 2.81, "F": -0.58}, "charges_of_unlike_sites_e": {"F1": -0.77, "F2": -0.03, "F3": -0.77}, "mean_basin_volumes_Å3": {"Rb": 27.4, "Sn": 9.2, "F": 16.6}}, "ground_state": {"method": "r²SCAN", "program": "our DFT code", "energy_above_hull_meV_per_atom": 24, "magnetic_order": "none"}, "notes_on_the_results": {"notes": ["The basins leave out 3% of the cell, where the density is under 0.001 electrons per bohr³."]}, "run_times": {"this_property": ["Our DFT code, r²SCAN single point with Bader charges (11 atoms, 200 k-points): 25 s on 4 vCPUs (Intel Xeon)."]}}